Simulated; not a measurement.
{"formula": "Sc6Pd5", "space_group": "Cmmm", "property": "optical response and colour of a metal", "method": {"name": "r²SCAN", "program": "dft", "known_error": "In our tests on 21 metals, its reflectance near 633 nm missed the measured one by 4 percentage points in the median, but by 19 to 28 in copper, TiN and AuAl₂, and in an earlier test by 38 in VN."}, "notes": ["The spectrum is that of independent particles, without local fields or spin–orbit coupling. The free electrons' damping isn't calculated, but taken as 0.1 eV. The transitions between bands are smeared by 0.1 eV, and their lifetimes, which would smooth peaks and dips, are left out.", "A reflectance is a flat surface's at normal incidence, and the colour is that of its mirror reflection in daylight. They and ε are means over polarisations. The film is free-standing and has that mean ε, and the sunlight is AM1.5G. The sphere is far smaller than the wavelength, and a value for a range is a mean over photon energy. The dip is the lowest clear local minimum from 390 to 750 nm, and its place is only rough.", "The lowest plasmon is taken as the first energy at which ε₁ rises through zero with an ε₂ under 2, or under 5 if that zero is sharp. The strongest peak of energy loss can lie far higher. Over 8 eV ε₁ often grazes zero, so the plasmon can be many eV wide, and another zero could have counted. Its energy hasn't been tested against measurement."], "structure": {"cell": {"a": 4.615, "b": 13.86, "c": 6.557}, "sites": [["Sc", "4k", 0, 0, 0.2554], ["Sc", "8n", 0, 0.3366, 0.2534], ["Pd", "2b", 0.5, 0, 0], ["Pd", "4i", 0, 0.1705, 0], ["Pd", "4j", 0, 0.1694, 0.5]], "relaxed_in": "r²SCAN", "starting_structure": "a calculated one from the Alexandria database"}, "values": {"unscreened_plasma_energy_of_free_electrons_eV": 4.18, "least_unscreened_plasma_energy_over_polarisations_eV": 3.81, "polarisation_of_plasmon_and_onset": "along c", "lowest_plasmon_eV": 10.95, "interband_onset_eV": null, "reflectance_percent": {"450 nm": 23, "550 nm": 48, "633 nm": 58, "650 nm": 61}, "permittivity_at_633_nm": {"ε1": -5.6, "ε2": 7.5}, "dip_in_reflectance": {"wavelength_nm": 450, "reflectance_percent": 23}, "interband_ε2": {"0.5 eV": 72, "0.75 eV": 47, "1 eV": 31, "1.25 eV": 22, "1.5 eV": 13, "2 eV": 7.2, "3 eV": 5.6, "5 eV": 13}, "plasmonic_quality_−ε1/ε2_at_633_nm": 0.75, "colour_CIELAB": {"L*": 75, "a*": 0, "b*": 29, "C*": 29}, "sunlight_absorbed_by_an_opaque_piece_percent": 39, "daylight_through_a_10_nm_film_percent": 52, "width_of_hyperbolic_range_eV": 0.0, "absorption_of_a_small_sphere_in_water_um2_per_um3": {"400 to 700 nm": 30, "700 to 1350 nm": 5.8}, "mean_interband_ε2_from_800_to_2500_nm": 34}, "ground_state": {"method": "r²SCAN", "program": "dft", "energy_above_hull_meV_per_atom": 46, "magnetic_order": "none"}, "notes_on_the_results": {"notes": ["The free electrons' plasma energy is 4.18 eV (4.1 along a, 3.8 along b and 4.6 along c). The plasmon is given for light polarised along c, where the crystal conducts best. That polarisation's ε₁ first rises through zero at 2.56 eV, but with an ε₂ of 3.8 that is too damped to count as a plasmon. With such a loss a zero counts only if its width is under a fifth of its energy, and this one's width is 0.58 eV. The lowest zero that is sharp, or has little loss, is the plasmon at 10.95 eV.", "Up to 8 eV, the mean ε₂ of the transitions between bands has local peaks of 13 at 5.0 eV and 3.7 at 7.7 eV. For light polarised along c, the ε₂ of the transitions between bands is already over 1 at 0.3 eV, the lowest energy that is looked at, so no onset is given. A clear window, in which it stays under 1 just above the plasmon, is looked for only where the plasmon lies under 5 eV.", "At 633 nm, depending on the polarisation, it reflects 61% along a, 56% along b and 58% along c, a contrast of 4 points by the unrounded values.", "Between 0.5 and 5 eV, a small sphere of it in water absorbs with its most prominent peak at 2.44 eV, where its cross-section for each volume is 44 μm² per μm³ and ε is −1.5 + 4.3i for the polarisation that absorbs most. The sphere's plasmon needs ε₁ near −3.5 and a small ε₂."]}, "run_times": {"this_property": ["r²SCAN single point with independent-particle optics (11 atoms, 320 k-points, 80-point k-mesh for the optics, 197 bands, k·p interpolation between the k-points): 2.3 min on 4 vCPUs (AMD EPYC)."]}}